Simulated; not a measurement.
{"formula": "Rb2SnSb2Se6", "space_group": "P-3", "property": "refractive index and optical absorption", "method": {"name": "r²SCAN+rVV10 by independent particles, moved to HSE06's gap, without excitons, local fields, phonons or spin–orbit coupling", "program": "dft", "known_error": "In our tests on 54 crystals with direct gaps over 1.2 eV, it missed the refractive index measured below the gap by 3% on average, while Abbe numbers were about a quarter too high, and absorption near the edge was often only half the measured."}, "notes": ["Local fields, which are strong in a molecule or a molecular ion, would lower the index most along its bonds, and can halve the birefringence. If p, d or f levels of Sb form a band edge, spin–orbit coupling mixes them, which can brighten a weak or forbidden transition, though not one that parity forbids.", "The onsets share the error of HSE06's gap. In our tests on 150 semiconductors to which it gave 1 to 4 eV, HSE06 missed the measured gap by 0.3 eV on average, and was up to about 1 eV too narrow in ionic ones.", "Coordinates of k are in the reciprocal axes of the conventional cell.", "The remaining notes are on the crystal's structure and ground state.", "Without spin–orbit coupling, a narrow gap in r²SCAN+rVV10 of a compound of Sb, Te, Hg or Tl can be too wide as well as too narrow."], "caution": "Some of these results are doubtful; see the notes after them.", "values": {"refractive_index_at_long_wavelengths": 2.67, "electronic_permittivity": 7.15, "refractive_index_at_589_nm": 3.02, "refractive_index_at_589_nm_by_polarisation": {"across c": 3.26, "along c": 2.55}, "birefringence_at_long_wavelengths": 0.393, "birefringence_at_589_nm": 0.708, "abbe_number": null, "onset_of_direct_absorption_at_1_per_μm_eV": 1.69, "onset_above_band_gap_eV": 0.37, "onset_of_direct_absorption_at_10_per_μm_eV": 2.33, "direct_absorption_at_589_nm_per_μm": 2.3, "efficiency_of_an_ideal_solar_cell_0.5_μm_thick_by_direct_absorption_percent": 20.8}, "structure": {"cell": {"a": 7.225, "c": 7.766}, "sites": [["Rb", "2d", "1/3", "2/3", 0.4249], ["Sn", "1a", 0, 0, 0], ["Sb", "2d", "1/3", "2/3", 0.9596], ["Se", "6g", 0.0913, 0.3275, 0.7817]], "relaxed_in": "r²SCAN+rVV10", "starting_structure": "a calculated one, made by putting other elements into a structure from the Materials Project or the Crystallography Open Database and relaxing it with the learned potential PET-OMat"}, "ground_state": {"method": "r²SCAN+rVV10", "program": "dft", "energy_above_hull_meV_per_atom": 6, "magnetic_order": "none"}, "notes_on_the_results": {"notes": ["Every transition is moved up by 0.38 eV, which makes the least direct gap 1.67 eV, as in HSE06. The band gap in HSE06 is 1.32 eV, and without phonons nothing is absorbed between the two.", "The transition across r²SCAN+rVV10's least direct gap, at a point near k = (0.06, 0.02, 0.02), is weak: its Kane energy 2|p|²/m is 0.07 eV, as a mean over polarisations (0.01 across c and 0.19 along c). The first transition at that point whose mean Kane energy is 1 eV or more lies 0.50 eV higher.", "Up to 9 eV, the mean ε₂, smoothed by 0.1 eV, has peaks of 2.1 at 1.8 eV, 3.0 at 2.6 eV, 11 at 4.2 eV and 9.0 at 6.5 eV.", "Light of 589 nm lies above the direct gap, so the index there is the real part of a complex one, which we haven't tested and which can change fast with the wavelength. The mean index rises by 0.2749 from 656 to 486 nm, for an Abbe number of 7.4, which doesn't count, since the crystal absorbs at or near those wavelengths.", "The mean indices, the absorption, its onsets and the efficiency are from n and k averaged over the three principal polarisations, whose permittivities are the eigenvalues of the complex tensor. The electronic permittivity is the mean of those eigenvalues in the static limit, and so needn't be the mean index squared. At 589 nm the three polarisations have indices of 2.55, 3.26 and 3.26, and coefficients 4πk/λ of 0.75, 3.0 and 3.0 per μm. Where the polarisations differ much, a real film or powder can be far from their mean, depending on its grains' size and orientation.", "Sunlight (AM1.5G) offers 35.5 mA/cm² above the band gap of 1.32 eV, of which a film 500 nm thick on a mirror, with no reflection at its front, absorbs 22.5 by direct transitions. With only the radiative loss of a perfect absorber with that gap, a film's efficiency would be 20.8%. With so indirect a gap a real film also absorbs with a phonon's help, as silicon does, and could be far more efficient."]}, "run_times": {"this_property": ["HSE06 single point with band energies (11 atoms, 4×4×4 k-mesh, bands at 2 k-points): 33 s on 16 vCPUs (AMD EPYC).", "r²SCAN+rVV10 single point with independent-particle optics (11 atoms, 5×5×5 k-mesh, 141 bands, k·p interpolation between the k-points): 1.8 min on 4 vCPUs (Intel Xeon).", "r²SCAN+rVV10 single point with independent-particle optics (11 atoms, 5×5×5 k-mesh, 1 k-point for the optics, 19 empty bands): 59 s on 4 vCPUs (Intel Xeon).", "Together these used 20 vCPU-minutes."]}}